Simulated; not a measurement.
{"formula": "Cs3(NH3)4F3", "space_group": "I-43d", "property": "second-order optical susceptibility", "method": {"name": "r²SCAN perturbation theory to third order, for the electrons at low frequency with the ions held", "program": "The DFT code, with our own scripts for the figures over directions", "known_error": "In our tests on 17 crystals with gaps over 1.5 eV in r²SCAN, a main entry was typically 15% from the one measured with infrared light and at worst 3 times it, in NaNO₂, and small entries were far rougher."}, "notes": ["The response has local fields but no excitons, and keeps r²SCAN's own gap, which is about 5.7 eV on its k-mesh, though a mesh can miss the band edges.", "d is half of χ⁽²⁾, in Voigt's notation with x, y and z along a, b and c. Symmetry, and Kleinman's at low frequency, gives the entries that aren't listed, and all change sign in the inverted crystal.", "A powder's d is Kurtz and Perry's root mean square over orientations, which ignores phase matching. The largest d is a size, without its sign.", "Miller's ratio is the powder's d over the cube of the mean linear susceptibility.", "The groups that contain hydrogen are held in one orientation here. In a real crystal such groups often turn or are disordered, which can average their share of the effect away.", "A direction in square brackets is a lattice vector's.", "The remaining notes are on the crystal's structure and ground state.", "The gap in r²SCAN is typically 20 to 30% too narrow, by our tests."], "structure": {"cell": {"a": 10.267}, "sites": [["Cs", "12a", 0.375, 0, 0.25], ["N", "16c", 0.0968, 0.0968, 0.0968], ["H", "48e", 0.0195, 0.0591, 0.1471], ["F", "12b", 0.875, 0, 0.25]], "relaxed_in": "r²SCAN", "starting_structure": "a calculated one from the Materials Project"}, "values": {"powder_d_pm_per_V": 0.31, "largest_d_with_pump_and_harmonic_polarised_alike_pm_per_V": 0.42, "light_polarised_for_that_d": "along [111]", "d_pm_per_V": {"d14": 0.36}, "refractive_index": 1.528, "miller_ratio_pm_per_V": 0.129}, "ground_state": {"method": "r²SCAN", "program": "dft", "energy_above_hull_meV_per_atom": 0, "magnetic_order": "none"}, "run_times": {"this_property": ["r²SCAN DFPT Raman tensors and χ⁽²⁾ with their ground state (44 atoms, 2×2×2 k-mesh, 3×3×3 k-mesh for the density and further k-points of its own for the field's response): 66 s on 16 vCPUs (Intel Xeon)."]}}